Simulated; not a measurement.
{"formula": "FeCoSi2", "space_group": "Cm", "property": "Bader charges", "method": {"name": "r²SCAN, with Bader's analysis of the density", "program": "our DFT code", "known_error": "In our tests on over 100 crystals, our DFT code's and VASP's mean charges of an element differed by 0.01 e in the median, and by about 0.3 e at most, in perchlorates, where our DFT code's match a calculation with all the electrons."}, "notes": ["A Bader charge is not an oxidation state: in a salt it's usually smaller, and in an alloy it also counts how the atoms share the space.", "Our own script averages the atoms' charges, and gives any maximum of the density on a bond between two like atoms of a non-metal or metalloid to those atoms.", "Electrons between the atoms, as in an electride, count as an atom's unless the density has a maximum there.", "The remaining notes are on the crystal's structure and ground state.", "r²SCAN puts the magnetic metals Cr, Fe and Co too low in energy beside many of their compounds, so one that has been made can seem unstable, most of all where that element is among its competing phases.", "r²SCAN can give a metal moments that are too large, or that the real one lacks, and can choose the wrong order."], "values": {"mean_charges_e": {"Fe": -0.38, "Co": -0.51, "Si": 0.45}, "mean_basin_volumes_Å3": {"Fe": 10.9, "Co": 11.1, "Si": 10.2}}, "structure": {"cell": {"a": 8.264, "b": 2.699, "c": 3.936, "beta": 105.35}, "sites": [["Fe", "2a", 0, 0, 0], ["Co", "2a", 0.2339, 0, 0.6085], ["Si", "2a", 0.4937, 0, 0.4899], ["Si", "2a", 0.7382, 0, 0.1138]], "relaxed_in": "r²SCAN", "starting_structure": "a calculated one from the Alexandria database"}, "ground_state": {"method": "r²SCAN", "program": "our DFT code", "energy_above_hull_meV_per_atom": 103, "magnetic_order": "antiferromagnetic"}, "notes_on_the_results": {"notes": ["The remaining notes are on the crystal's structure and ground state.", "The crystal lies 103 meV per atom above another structure of this formula, one from the Materials Project in space group P2_1."]}, "run_times": {"this_property": ["Our DFT code, r²SCAN single point with Bader charges (8 atoms, 1,152 k-points, spin-polarised): 46 s on 16 vCPUs (AMD EPYC)."]}}